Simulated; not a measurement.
{"material": "amorphous Si₈₂Al₁₈ oxide", "nominal_atomic_percent": {"Al": 6.19, "O": 65.64, "Si": 28.18}, "how_its_cells_were_made": "The learned potential PET-MAD-S 1.6 cooled 6 melts of about 99 atoms (starting temperature 3800 to 4400 K) at 83 to 97 K/ps, with its pressure corrected to DFT's, to 45% of their starting temperature, and then to 300 K in a few ps. VASP, in r²SCAN+rVV10 without spin, then relaxed each glass's atoms and volume at 0 K. Springs kept the hot anions from pairing. So fast a quench leaves more disorder than a real glass has, and the composition may really crystallise or unmix.", "cells": 6, "density": {"method": "The volume that VASP's r²SCAN+rVV10 gave after the learned potential's quench.", "known_error": "It was 4% from the measured density (root mean square) in 45 oxide glasses and dense films.", "g_per_cm3": 2.28}, "thermal_conductivity": {"method": "Calculated by the harmonic theory of Allen and Feldman, in r²SCAN+rVV10 without spin, by our plane-wave PAW DFT code. That relaxed each cell's atoms again at its volume, to 0.003 eV/Å, and found its force constants by perturbation theory, at 500 eV and Γ. They were interpolated to 4×4×4 wavevectors, with the long-ranged forces of the Born charges. A mode's diffusivity sums its couplings to the others by the heat flux, and we gave that sum's delta function a Gaussian's standard deviation of 1.5 meV, which is four spacings of the lower half of the modes. The modes have Bose–Einstein statistics, and the structure is frozen at every temperature. Anharmonicity, the long free paths of sound waves, any electrons' heat and a film's interfaces are left out.", "known_error": "It usually reads low, and it failed its check on films. For about 55 bulk oxide glasses at room temperature, it gave a median 0.8 of the measured value, and 0.65 to 1.1 for eight in ten. About a quarter of those were measured as diffusivities, which we multiplied by our own heat capacities. For 19 oxide and nitride films the median was 0.8 too, but that range was 0.5 to 1.6, and it predicted the changes between one laboratory's films no better than assuming none. In–Zn and In–Ga–Zn oxides read 0.45 to 0.75, and no oxide of Hf or Zr could be checked. Other temperatures are nearly unchecked, and the cold values can be much lower still, as Si₃N₄'s was at 100 K.", "numerical_tests": "In tests on three to fourteen oxide cells each, other k-points, a higher cutoff or HSE06 moved the value at 300 K by under 2%. Twice the atoms moved Al₂O₃'s by 2%, and SiO₂'s by −1 ± 8%. VASP's force constants, with our own sum, agreed within 3% in two cells.", "at_300_k_w_per_m_k": 0.942, "its_standard_error_over_the_cells": 0.01, "by_cell_at_300_k_w_per_m_k": {"1": 0.99, "2": 0.912, "3": 0.938, "4": 0.951, "5": 0.971, "6": 0.893}, "thermal_diffusivity_at_300_k_mm2_per_s": 0.556, "by_temperature_w_per_m_k": {"100 K": 0.464, "150 K": 0.649, "200 K": 0.778, "250 K": 0.872, "300 K": 0.942, "400 K": 1.04, "500 K": 1.1, "600 K": 1.14}}, "minimum_thermal_conductivity": {"method": "Cahill and Pohl's formula, for comparison, with the speeds of sound from Voigt's averages of VASP's r²SCAN+rVV10 elastic constants. For those a learned potential proposed how the ions follow a strain.", "known_error": "For about 75 oxides and nitrides, the value at 300 K was a median 1.0 times the measured one, and 0.7 to 1.6 for eight in ten. Such cells' Young's moduli average about a fifth under the measured ones, so the speeds are probably a tenth low.", "longitudinal_and_transverse_speeds_km_per_s": [6.02, 3.57], "at_300_k_w_per_m_k": 1.1, "at_high_temperature_w_per_m_k": 1.2}, "thermodynamics": {"method": "Our harmonic sums over the same r²SCAN+rVV10 modes of our DFT code, at constant volume.", "known_error": "They weren't checked against measurements. They leave out anharmonicity, expansion, the glass transition and the configurational entropy.", "heat_capacity_j_per_g_k": {"100 K": 0.265, "150 K": 0.418, "200 K": 0.547, "250 K": 0.654, "300 K": 0.745, "400 K": 0.882, "500 K": 0.976, "600 K": 1.04}, "vibrational_entropy_at_300_k_j_per_k_and_mole_of_atoms": 14.2, "zero_point_energy_mev_per_atom": 103.0}, "vibrations": {"method": "Our sums over the same harmonic r²SCAN+rVV10 modes and Allen–Feldman diffusivities of our DFT code, with the cells pooled. A participation ratio is 1 where all atoms share a mode's energy equally.", "known_error": "They weren't checked against measurements. In four cells of various glasses, VASP's wavenumbers agreed within about 5 cm⁻¹ (root mean square). So small a cell describes the lowest band poorly, and overstates a localised mode's participation ratio.", "columns": ["per cent of the modes", "their mean diffusivity in mm²/s", "per cent of the conductivity at 300 K", "their mean participation ratio at Γ", "per cent of the infrared intensity at Γ, by the Born charges of every cell"], "by_wavenumber_per_cm": {"0 to 100": [6.0, 0.948, 16.9, 0.5, 0.1], "100 to 200": [11.5, 0.849, 27.9, 0.52, 0.4], "200 to 300": [12.4, 0.636, 21.0, 0.48, 1.3], "300 to 400": [13.5, 0.469, 15.1, 0.49, 4.8], "400 to 500": [11.5, 0.33, 7.9, 0.45, 10.8], "500 to 600": [5.5, 0.312, 3.0, 0.39, 3.1], "600 to 700": [5.5, 0.409, 3.2, 0.34, 4.1], "700 to 800": [7.2, 0.303, 2.4, 0.31, 5.3], "800 to 900": [6.3, 0.162, 1.0, 0.22, 7.7], "900 to 1000": [2.4, 0.051, 0.1, 0.07, 6.8], "1000 to 1100": [7.6, 0.146, 0.5, 0.16, 34.3], "1100 to 1200": [7.7, 0.266, 0.8, 0.22, 17.9], "1200 to 1300": [2.9, 0.242, 0.2, 0.14, 3.4]}}, "dielectric_response": {"method": "Perturbation theory in r²SCAN+rVV10 by our DFT code, on a shifted 2×2×2 mesh, with the ions' part from the harmonic modes at Γ. One soft mode can dominate that part in a cell, so these are medians over every cell.", "known_error": "These weren't themselves checked against measurements. In 356 oxide cells both constants were a median 2% above those of a method in VASP, whose static constant erred by about 25% against measured oxides. That one was 1.6 to 1.8 times too high for five of nine films with much La or Zr, and only 0.4 to 0.6 of the four highest measured constants, those of Nb₂O₅, SrTa₂O₆, LaLuO₃ and a bismuth borate.", "electronic_dielectric_constant": 2.19, "static_dielectric_constant": 4.15, "mean_born_charges_e": {"Al": 2.66, "O": -1.62, "Si": 3.18}}, "run_times": ["r²SCAN+rVV10 relaxation, perturbation theory with a field and Allen–Feldman sums in our DFT code, 6 runs (99 atoms): 404 to 491 s each on 16 vCPUs (AMD EPYC)."]}